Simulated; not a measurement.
{"material": "amorphous SiO₂/largely crystalline HfO₂ with an oxide layer of 50% Ba and 50% La, at 3.6×10¹⁴ cations/cm²", "family": "thinner and thicker dipole layers between amorphous silica and largely crystalline hafnia", "design": {"dopant": "La", "codopant": "Ba", "share": 50, "cations": 4}, "added_cations_1e14_per_cm2": {"Ba": 1.81, "La": 1.81}, "method": "Learned potentials made this structure. NEP89 quenched the two films, and PET-MAD relaxed them, and then, with every mass set to 25 u, melted the middle of the stack at 5000 K, held it at 3200 K for 4.5 ps, cooled it to 1400 K in 9 ps and then to 100 K, and relaxed it. r²SCAN at 500 eV (PAW, Γ point, dipole correction) then relaxed it for up to 12 steps, towards 0.12 eV/Å. Atoms tagged 0 stayed where the potentials put them, and those tagged 2 moved as one body. The undoped stacks' and crystalline oxides' values were calculated beforehand in the DFT code, with the same PAW files. A threshold shift is the vacuum step of a blank, which is the same stack with a layer of HfO₂, less this stack's. The blank's layer has as many cations as this one. What HSE06 adds to the blank is taken from a blank with eight. No cell was tested for whether bonds still join the silica to the hafnia.", "check_against_measurements": "At this dose the method failed its check. With La, Al and Y, mean shifts from the blank were 0.165 V off, where predicting no shift gives 0.166, though the three came out in the measured order. From the stack with no layer, which wasn't the check's zero, they were 0.05 V off. The measured values were interpolated or scaled from other doses, and the other elements and quantities are unchecked at this one. No measured shift was compared for Ba. Measured with La alone, in other stacks: −55 mV for each 10¹⁴/cm² (Suarez-Segovia et al., IEEE Electron Device Letters), and −0.35 V from a cap of unknown dose (Sato et al., VLSI Symposium 2008).", "limits": "There is no silicon channel, gate metal or fixed charge, and the layer was put at the interface by hand. The potentials have no explicit long-range electrostatics. PET-MAD's energies favour large dipoles more than r²SCAN's do, so it probably exaggerates differences between layers. The slab's free faces can set its gap. The melt's height is fixed by an assumed volume for each oxide, which the added thickness mostly repeats.", "note": "This is one small glass. Its step scatters from glass to glass by 0.6 to 1.2 V, depending on the layer, so only the mean of many is a prediction. A state's shares are as the DFT code divides it among the atoms, and another division would give other shares.", "zero_of_the_shifts": "The blank only adds HfO₂ to HfO₂, which should shift nothing, yet its vacuum step lies 0.21 ± 0.05 V from that of the stack with no layer, for an unknown cause. So the zero of these shifts is unsure by about that much, and those from the blank were mostly more negative than the measured ones.", "threshold_shift_of_all_cells_V": {"mean": -0.642, "standard_error": 0.069, "cells": 128, "mean_from_the_stack_with_no_layer": -0.429}, "r2SCAN": {"vacuum_step_hafnia_less_silica_eV": -0.585, "slab_gap_eV": 3.883, "highest_filled_state_shares": {"Si": 0.0, "O": 0.96, "Hf": 0.04, "La": 0.0, "Ba": 0.0}, "lowest_empty_state_shares": {"Si": 0.0, "O": 0.44, "Hf": 0.56, "La": 0.0, "Ba": 0.0}, "threshold_shift_V": -0.736, "largest_force_left_eV_per_angstrom": 0.113, "dopants": {"Ba": {"effective_coordination_number": 5.76, "oxygen_bond_angstrom": 2.703, "share_of_its_oxygens_on_Si": 0.58, "share_of_its_oxygens_on_Hf": 0.58}, "La": {"effective_coordination_number": 5.71, "oxygen_bond_angstrom": 2.455, "share_of_its_oxygens_on_Si": 0.54, "share_of_its_oxygens_on_Hf": 0.62}}, "Si_O_Si_bridges": 43, "oxygens_on_one_Si": 10, "O_O_bonds": 0}, "structure_from_the_learned_potentials": {"cell_angstrom": [10.5, 10.5, 28.0], "elements": "Si Si O O O O Si Si O Si Si Si O O Si O O O O O Si Si Si O Si Si O O Si Si O Si O O O O O Si Si O O O O O O O O O O O Si O Si O O O Si O O O Si O O O O O O O O Si Si O O O O O Hf Hf Hf O O O Hf O O O O O Hf O Hf O Hf O O O O Hf O O Hf O Hf Hf Hf O O Hf Hf O Hf O O O O O Hf O O O O O Hf Hf Hf O Hf O Hf O O O O O O Hf O O O O O Hf O Hf La Ba Ba O La O O O O", "tags": "111011101000100000101010100111110001000011100110010010100101111001100101112111111212122221212121122212221112112222121112212121122211112222221121111111111", "positions_angstrom": [[2.714, 10.494, 12.549], [8.06, 1.105, 9.18], [1.816, 5.692, 9.537], [2.651, 1.291, 7.208], [4.184, 9.916, 12.894], [8.884, 8.041, 12.684], [5.287, 8.763, 13.053], [8.625, 1.405, 6.099], [6.97, 6.492, 11.966], [2.862, 2.906, 7.139], [1.826, 6.92, 8.492], [10.411, 3.842, 6.049], [2.294, 6.552, 12.462], [6.499, 3.457, 7.372], [7.624, 4.631, 7.416], [4.256, 3.054, 6.217], [7.015, 5.874, 6.592], [8.949, 10.359, 5.676], [4.644, 7.271, 12.771], [7.37, 8.236, 5.551], [9.447, 2.094, 11.609], [3.783, 0.12, 7.246], [2.887, 4.517, 9.923], [3.461, 9.398, 6.215], [7.627, 7.946, 11.695], [7.291, 8.768, 8.757], [8.755, 1.414, 7.742], [8.694, 0.196, 14.986], [8.42, 1.693, 14.524], [7.655, 3.826, 10.186], [8.514, 1.802, 12.889], [3.596, 6.79, 11.569], [2.096, 7.242, 5.346], [6.136, 8.044, 7.867], [7.091, 1.838, 5.613], [2.079, 3.951, 13.594], [9.135, 4.276, 6.962], [0.604, 6.722, 5.833], [6.324, 7.329, 6.403], [3.176, 3.6, 8.597], [2.897, 1.604, 12.766], [1.659, 9.931, 13.636], [7.176, 2.386, 9.623], [7.843, 4.937, 8.98], [9.776, 2.42, 5.467], [7.798, 8.032, 10.093], [1.592, 8.38, 9.188], [1.421, 3.504, 6.632], [3.222, 7.095, 7.668], [9.11, 3.582, 10.944], [3.409, 7.758, 6.19], [8.639, 8.682, 7.798], [6.742, 5.075, 12.685], [4.869, 7.239, 5.681], [3.749, 8.028, 10.524], [10.0, 7.893, 5.568], [8.78, 8.806, 6.149], [2.347, 10.192, 10.997], [7.026, 10.352, 9.005], [6.617, 4.11, 11.388], [1.921, 2.878, 12.43], [6.918, 2.329, 14.908], [2.243, 3.493, 10.968], [5.224, 0.85, 7.021], [3.758, 9.966, 8.707], [0.443, 2.213, 12.197], [4.022, 5.419, 10.721], [0.204, 5.249, 5.212], [0.657, 6.54, 7.45], [2.863, 9.192, 9.825], [5.748, 2.313, 6.5], [9.173, 1.002, 10.405], [9.273, 1.326, 18.073], [2.145, 5.857, 16.672], [7.867, 2.43, 22.782], [3.647, 0.026, 15.94], [5.525, 4.208, 18.354], [2.319, 4.16, 18.251], [3.141, 7.35, 19.054], [6.738, 7.775, 16.784], [8.774, 9.265, 17.999], [2.617, 5.935, 22.776], [7.5, 7.769, 18.568], [10.309, 2.433, 22.725], [10.279, 4.439, 17.636], [7.869, 5.929, 22.777], [2.611, 9.434, 22.78], [10.263, 7.686, 20.768], [9.014, 7.682, 22.355], [3.401, 8.046, 15.333], [6.427, 9.43, 21.255], [0.606, 8.52, 16.709], [9.015, 0.679, 22.357], [5.362, 4.555, 16.327], [7.54, 4.177, 20.966], [5.592, 4.833, 13.805], [3.974, 3.065, 18.129], [3.761, 0.682, 22.355], [5.013, 0.68, 20.77], [7.542, 0.678, 20.969], [0.162, 2.474, 16.943], [5.014, 7.68, 20.768], [3.761, 7.683, 22.352], [3.763, 4.182, 22.357], [0.092, 10.06, 18.108], [6.566, 9.435, 19.216], [1.163, 2.654, 18.982], [1.178, 5.935, 21.249], [5.114, 9.176, 16.376], [6.828, 5.823, 19.172], [6.427, 5.929, 21.254], [7.541, 7.682, 20.967], [5.013, 4.181, 20.772], [10.264, 0.682, 20.769], [9.192, 6.567, 18.467], [10.31, 5.934, 22.722], [0.304, 6.454, 17.045], [7.647, 4.144, 17.391], [0.947, 0.572, 16.599], [2.291, 7.686, 20.961], [2.292, 0.685, 20.964], [4.11, 8.529, 17.931], [6.426, 2.428, 21.255], [7.359, 0.672, 18.446], [1.175, 9.435, 21.25], [9.378, 2.769, 15.333], [2.044, 9.497, 15.53], [10.305, 9.435, 22.725], [1.178, 2.434, 21.252], [2.616, 2.434, 22.781], [6.263, 0.268, 16.903], [4.029, 5.621, 18.73], [1.891, 3.275, 16.465], [1.454, 6.073, 19.114], [5.052, 9.43, 22.723], [9.014, 4.179, 22.353], [5.058, 2.43, 22.729], [5.06, 5.934, 22.728], [7.862, 9.431, 22.788], [2.292, 4.184, 20.966], [1.475, 9.19, 19.169], [8.76, 4.694, 18.936], [10.264, 4.18, 20.767], [7.134, 4.201, 15.408], [3.453, 5.839, 14.674], [10.378, 5.708, 12.848], [4.051, 2.34, 15.377], [5.98, 8.774, 14.506], [8.44, 8.501, 15.033], [6.618, 2.475, 19.111], [8.034, 4.831, 13.671], [6.483, 9.062, 12.014], [9.804, 6.515, 15.371]]}, "structure_after_r2SCAN": {"cell_angstrom": [10.5, 10.5, 28.0], "elements": "Si Si O O O O Si Si O Si Si Si O O Si O O O O O Si Si Si O Si Si O O Si Si O Si O O O O O Si Si O O O O O O O O O O O Si O Si O O O Si O O O Si O O O O O O O O Si Si O O O O O Hf Hf Hf O O O Hf O O O O O Hf O Hf O Hf O O O O Hf O O Hf O Hf Hf Hf O O Hf Hf O Hf O O O O O Hf O O O O O Hf Hf Hf O Hf O Hf O O O O O O Hf O O O O O Hf O Hf La Ba Ba O La O O O O", "tags": "111011101000100000101010100111110001000011100110010010100101111001100101112111111212122221212121122212221112112222121112212121122211112222221121111111111", "positions_angstrom": [[2.612, 10.468, 12.471], [8.058, 1.094, 9.166], [1.796, 5.688, 9.522], [2.651, 1.291, 7.208], [4.082, 9.896, 12.816], [8.759, 7.985, 12.687], [5.174, 8.731, 12.98], [8.625, 1.405, 6.099], [6.869, 6.452, 11.886], [2.862, 2.906, 7.139], [1.826, 6.92, 8.492], [10.411, 3.842, 6.049], [2.182, 6.513, 12.377], [6.499, 3.457, 7.372], [7.624, 4.631, 7.416], [4.256, 3.054, 6.217], [7.015, 5.874, 6.592], [8.949, 10.359, 5.676], [4.547, 7.237, 12.719], [7.37, 8.236, 5.551], [9.378, 2.062, 11.57], [3.783, 0.12, 7.246], [2.842, 4.497, 9.92], [3.461, 9.398, 6.215], [7.532, 7.911, 11.668], [7.291, 8.768, 8.757], [8.755, 1.414, 7.742], [8.52, 0.06, 14.842], [8.207, 1.542, 14.378], [7.605, 3.804, 10.152], [8.37, 1.686, 12.754], [3.505, 6.759, 11.531], [2.096, 7.242, 5.346], [6.136, 8.044, 7.867], [7.091, 1.838, 5.613], [1.997, 3.922, 13.539], [9.135, 4.276, 6.962], [0.604, 6.722, 5.833], [6.324, 7.329, 6.403], [3.176, 3.6, 8.597], [2.795, 1.573, 12.697], [1.539, 9.88, 13.518], [7.156, 2.362, 9.583], [7.843, 4.937, 8.98], [9.776, 2.42, 5.467], [7.792, 8.02, 10.078], [1.548, 8.396, 9.124], [1.421, 3.504, 6.632], [3.222, 7.095, 7.668], [9.042, 3.564, 10.934], [3.409, 7.758, 6.19], [8.639, 8.682, 7.798], [6.619, 5.03, 12.583], [4.869, 7.239, 5.681], [3.663, 7.99, 10.473], [10.0, 7.893, 5.568], [8.78, 8.806, 6.149], [2.262, 10.197, 10.914], [7.026, 10.352, 9.005], [6.5, 4.081, 11.279], [1.831, 2.852, 12.38], [6.694, 2.167, 14.7], [2.14, 3.464, 10.915], [5.224, 0.85, 7.021], [3.758, 9.966, 8.707], [0.343, 2.209, 12.209], [3.975, 5.38, 10.72], [0.204, 5.249, 5.212], [0.657, 6.54, 7.45], [2.818, 9.187, 9.783], [5.748, 2.313, 6.5], [9.2, 0.992, 10.339], [9.031, 1.097, 17.901], [1.926, 5.674, 16.529], [7.585, 2.149, 22.593], [3.389, -0.157, 15.954], [5.287, 3.944, 18.182], [2.08, 3.901, 18.097], [2.91, 7.07, 18.893], [6.476, 7.518, 16.636], [8.512, 9.02, 17.808], [2.335, 5.654, 22.587], [7.244, 7.503, 18.411], [10.026, 2.152, 22.536], [10.05, 4.209, 17.485], [7.587, 5.648, 22.588], [2.328, 9.153, 22.591], [9.98, 7.405, 20.579], [8.731, 7.401, 22.166], [3.199, 7.918, 15.199], [6.144, 9.149, 21.066], [0.319, 8.319, 16.494], [8.732, 0.398, 22.168], [5.154, 4.323, 16.163], [7.257, 3.896, 20.776], [5.46, 4.77, 13.678], [3.739, 2.805, 17.954], [3.478, 0.4, 22.166], [4.73, 0.399, 20.581], [7.26, 0.397, 20.78], [-0.074, 2.252, 16.78], [4.731, 7.398, 20.579], [3.478, 7.402, 22.163], [3.481, 3.901, 22.168], [-0.168, 9.832, 17.942], [6.308, 9.173, 19.026], [0.911, 2.394, 18.809], [0.895, 5.654, 21.06], [4.877, 9.0, 16.288], [6.572, 5.563, 18.995], [6.145, 5.648, 21.065], [7.258, 7.4, 20.778], [4.73, 3.9, 20.583], [9.982, 0.4, 20.58], [8.934, 6.319, 18.272], [10.027, 5.653, 22.533], [0.072, 6.231, 16.905], [7.415, 3.883, 17.234], [0.718, 0.359, 16.467], [2.008, 7.405, 20.772], [2.01, 0.404, 20.775], [3.898, 8.253, 17.811], [6.144, 2.146, 21.066], [7.135, 0.421, 18.303], [0.892, 9.154, 21.061], [9.12, 2.637, 15.203], [1.822, 9.339, 15.405], [10.022, 9.154, 22.536], [0.895, 2.153, 21.063], [2.333, 2.153, 22.592], [6.062, 0.087, 16.739], [3.787, 5.348, 18.562], [1.655, 3.044, 16.308], [1.199, 5.794, 18.947], [4.769, 9.149, 22.534], [8.732, 3.898, 22.164], [4.775, 2.149, 22.54], [4.777, 5.653, 22.539], [7.58, 9.15, 22.599], [2.009, 3.902, 20.776], [1.2, 8.916, 18.978], [8.526, 4.443, 18.759], [9.981, 3.899, 20.578], [6.958, 4.027, 15.252], [3.343, 5.697, 14.599], [10.248, 5.67, 12.755], [3.892, 2.109, 15.284], [5.828, 8.737, 14.44], [8.262, 8.357, 15.042], [6.361, 2.209, 18.935], [7.896, 4.716, 13.553], [6.368, 9.019, 11.934], [9.561, 6.286, 15.251]]}, "run_times": ["melt and quench of 2 cells with the learned potential PET-MAD, 64 runs (153 atoms): 1,863 to 4,908 s each on 4 vCPUs (AMD EPYC, Intel Xeon).", "r²SCAN relaxation, 128 runs (153 atoms): 119 to 816 s each on 16 vCPUs (AMD EPYC, Intel Xeon).", "HSE06 single point, 4 runs (153 atoms): 329 to 444 s each on 16 vCPUs (AMD EPYC)."]}